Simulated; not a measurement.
{"formula": "Y4AsPTe2", "space_group": "P2/m", "property": "optical response and colour of a metal", "method": {"name": "r²SCAN+rVV10", "program": "dft", "known_error": "In our tests on 21 metals, its reflectance near 633 nm missed the measured one by 4 percentage points in the median, but by 19 to 28 in copper, TiN and AuAl₂, and in an earlier test by 38 in VN."}, "notes": ["The spectrum is that of independent particles, without local fields or spin–orbit coupling. The free electrons' damping isn't calculated, but taken as 0.1 eV. The transitions between bands are smeared by 0.1 eV, and their lifetimes, which would smooth peaks and dips, are left out.", "A reflectance is a flat surface's at normal incidence, and the colour is that of its mirror reflection in daylight. They and ε are means over polarisations. The film is free-standing and has that mean ε, and the sunlight is AM1.5G. The sphere is far smaller than the wavelength, and a value for a range is a mean over photon energy. The dip is the lowest clear local minimum from 390 to 750 nm, and its place is only rough.", "The lowest plasmon is taken as the first energy at which ε₁ rises through zero with an ε₂ under 2, or under 5 if that zero is sharp. The strongest peak of energy loss can lie far higher. Over 8 eV ε₁ often grazes zero, so the plasmon can be many eV wide, and another zero could have counted. Its energy hasn't been tested against measurement."], "values": {"unscreened_plasma_energy_of_free_electrons_eV": 3.86, "least_unscreened_plasma_energy_over_polarisations_eV": 2.81, "polarisation_of_plasmon_and_onset": "in the direction in which the crystal conducts best", "lowest_plasmon_eV": 16.26, "interband_onset_eV": null, "reflectance_percent": {"450 nm": 29, "550 nm": 26, "633 nm": 24, "650 nm": 23}, "permittivity_at_633_nm": {"ε1": 5.6, "ε2": 4.7}, "dip_in_reflectance": {"wavelength_nm": 700, "reflectance_percent": 21}, "interband_ε2": {"0.5 eV": 10, "0.75 eV": 4.2, "1 eV": 2.3, "1.25 eV": 1.4, "1.5 eV": 6.4, "2 eV": 4.6, "3 eV": 6.9, "5 eV": 10}, "colour_CIELAB": {"L*": 58, "a*": -1, "b*": -5, "C*": 5}, "sunlight_absorbed_by_an_opaque_piece_percent": 62, "daylight_through_a_10_nm_film_percent": 57, "width_of_hyperbolic_range_eV": 0.48, "absorption_of_a_small_sphere_in_water_um2_per_um3": {"400 to 700 nm": 11, "700 to 1350 nm": 15}, "mean_interband_ε2_from_800_to_2500_nm": 3.9}, "structure": {"cell": {"a": 7.185, "b": 4.147, "c": 7.424, "beta": 108.87}, "sites": [["Y", "2m", 0.2675, 0, 0.7869], ["Y", "2n", 0.2438, 0.5, 0.2155], ["As", "1a", 0, 0, 0], ["P", "1e", 0.5, 0.5, 0], ["Te", "1f", 0, 0.5, 0.5], ["Te", "1g", 0.5, 0, 0.5]], "relaxed_in": "r²SCAN+rVV10", "starting_structure": "a calculated one from the Alexandria database"}, "ground_state": {"method": "r²SCAN+rVV10", "program": "dft", "energy_above_hull_meV_per_atom": 15, "magnetic_order": "none"}, "notes_on_the_results": {"notes": ["The free electrons' plasma energy is 3.86 eV (4.3 along b, 4.2 along a and 2.8 perpendicular to the ab plane). The plasmon is given for light polarised in the direction in which the crystal conducts best. That polarisation's ε₁ first rises through zero at 1.44 eV, but with an ε₂ of 2.5 that is too damped to count as a plasmon. With such a loss a zero counts only if its width is under a fifth of its energy, and this one's width is 0.29 eV, which depends on the assumed damping. The lowest zero that is sharp, or has little loss, is the plasmon at 16.26 eV.", "Up to 8 eV, the mean ε₂ of the transitions between bands has local peaks of 6.9 at 1.6 eV and 11 at 4.7 eV. For light polarised in the direction in which the crystal conducts best, the ε₂ of the transitions between bands is already over 1 at 0.3 eV, the lowest energy that is looked at, so no onset is given. A clear window, in which it stays under 1 just above the plasmon, is looked for only where the plasmon lies under 5 eV.", "At 633 nm, depending on the polarisation, the reflectance runs from 21 to 30%, a contrast of 9 points.", "Between 0.5 and 5 eV, a small sphere of it in water absorbs with its most prominent peak at 1.30 eV, where its cross-section for each volume is 38 μm² per μm³ and ε is −3.3 + 2.2i for the polarisation that absorbs most. The sphere's plasmon needs ε₁ near −3.5 and a small ε₂.", "From 0.86 eV to 1.34 eV the crystal is hyperbolic: ε₁ is negative for one polarisation and positive for another, and in both larger in size than ε₂. The loss matters least at 0.95 eV, where ε is −15 + 5.4i along b and 4.6 + 1.5i perpendicular to the ab plane. Its lower end is set by the positive ε₁, and just beyond it ε is 1.7 + 2.0i perpendicular to the ab plane. Its upper end is set by the negative ε₁, and just beyond it ε is −2.0 + 2.2i along b."]}, "run_times": {"this_property": ["r²SCAN+rVV10 single point with independent-particle optics (8 atoms, 288 k-points, 144-point k-mesh for the optics, 127 bands, k·p interpolation between the k-points): 40 s on 16 vCPUs (AMD EPYC)."]}}